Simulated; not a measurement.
{"material": "amorphous SiO₂/largely crystalline HfO₂ with an oxide layer of 50% Ba and 50% Mg", "family": "dipole layers between amorphous silica and largely crystalline hafnia", "design": {"dopant": "Ba", "codopant": "Mg", "share": 50}, "added_cations_1e14_per_cm2": {"Ba": 3.63, "Mg": 3.63}, "method": "Learned potentials made this structure. NEP89 quenched the two films, and PET-MAD relaxed them, and then, with every mass set to 25 u, melted the middle of the stack at 5000 K, held it at 3200 K for 4.5 ps, cooled it to 1400 K in 9 ps and then to 100 K, and relaxed it. r²SCAN at 500 eV (PAW, Γ point, dipole correction) then relaxed it for up to 12 steps, towards 0.12 eV/Å. Atoms tagged 0 stayed where the potentials put them, and those tagged 2 moved as one body. The undoped stacks' and crystalline oxides' values were calculated beforehand in the DFT code, with the same PAW files. A threshold shift is the vacuum step of a blank, which is the same stack with a layer of HfO₂, less this stack's.", "check_against_measurements": "This method missed its check: for six elements, differences between mean shifts were 0.32 V off, where 0.25 was allowed and predicting no change gives 0.44. That supports a large change's direction, and not its size. The other quantities are unchecked. No measured shift was compared for Ba.", "limits": "There is no silicon channel, gate metal or fixed charge, and the layer was put at the interface by hand. The potentials have no explicit long-range electrostatics. PET-MAD's energies favour large dipoles more than r²SCAN's do, so it probably exaggerates differences between layers. The slab's free faces can set its gap. The melt's height is fixed by an assumed volume for each oxide, which the added thickness mostly repeats.", "note": "This is one small glass. Its step scatters from glass to glass by 0.6 to 1.2 V, depending on the layer, so only the mean of many is a prediction. A state's shares are as the DFT code divides it among the atoms, and another division would give other shares.", "zero_of_the_shifts": "The blank only adds HfO₂ to HfO₂, which should shift nothing, yet its vacuum step lies 0.26 ± 0.05 V from that of the stack with no layer, for an unknown cause. So the zero of these shifts is unsure by about that much, and those from the blank were mostly more negative than the measured ones.", "threshold_shift_of_all_cells_V": {"mean": -0.983, "standard_error": 0.074, "cells": 128, "mean_from_the_stack_with_no_layer": -0.718}, "r2SCAN": {"vacuum_step_hafnia_less_silica_eV": -0.495, "slab_gap_eV": 3.862, "highest_filled_state_shares": {"Si": 0.0, "O": 0.92, "Hf": 0.03, "Mg": 0.02, "Ba": 0.03}, "lowest_empty_state_shares": {"Si": 0.07, "O": 0.59, "Hf": 0.04, "Mg": 0.05, "Ba": 0.26}, "threshold_shift_V": -1.031, "largest_force_left_eV_per_angstrom": 0.089, "dopants": {"Ba": {"effective_coordination_number": 4.87, "oxygen_bond_angstrom": 2.64, "share_of_its_oxygens_on_Si": 0.32, "share_of_its_oxygens_on_Hf": 0.74}, "Mg": {"effective_coordination_number": 4.29, "oxygen_bond_angstrom": 2.024, "share_of_its_oxygens_on_Si": 0.2, "share_of_its_oxygens_on_Hf": 0.87}}, "Si_O_Si_bridges": 45, "oxygens_on_one_Si": 6, "O_O_bonds": 0}, "structure_from_the_learned_potentials": {"cell_angstrom": [10.5, 10.5, 29.0], "elements": "Si Si O O Si O Si O Si Si O O O O O O Si O O Si O O Si O O O O O Si O O O O Si O O Si Si O O Si O Si Si O O Si Si O O O O O O Si O O O O O O O Si O O Si O Si Si O O Si O O O Hf Hf O Hf Hf O Hf Hf O O O O O O Hf O O O O O O O O O Hf Hf O O O Hf Hf O O O Hf O O O O Hf O Hf O O Hf Hf O Hf Hf Hf Hf O O O O O Hf O Hf O O O O O Hf O O O Hf O O O Mg Ba Ba Mg Ba Mg Ba O O O O O Mg", "tags": "1010111100011110001000011011000000011001111000111010100111000110000100011122122211121221221112212221211211121222212111221211212111222211212111221111111111111111", "positions_angstrom": [[0.804, 3.513, 12.242], [3.743, 7.962, 6.336], [9.208, 7.711, 14.73], [6.683, 7.696, 8.231], [8.535, 4.062, 13.729], [1.284, 7.879, 9.648], [7.099, 0.193, 12.007], [2.719, 5.633, 9.402], [7.82, 4.75, 7.389], [2.595, 2.684, 7.665], [5.491, 1.182, 6.502], [2.046, 0.542, 15.031], [4.766, 5.351, 12.723], [8.64, 0.658, 11.613], [6.319, 10.074, 10.672], [7.615, 5.301, 8.907], [2.109, 6.927, 8.645], [10.08, 1.79, 8.502], [6.246, 6.462, 10.76], [6.416, 6.373, 9.115], [4.412, 10.348, 8.464], [3.906, 3.559, 7.984], [4.159, 0.345, 6.928], [7.344, 9.924, 13.398], [6.435, 7.234, 13.349], [9.396, 4.462, 7.226], [3.996, 2.875, 12.811], [4.252, 1.209, 10.644], [6.806, 7.455, 6.619], [1.114, 6.364, 7.513], [6.284, 1.548, 8.999], [2.072, 2.208, 9.102], [2.573, 7.153, 5.484], [4.028, 4.717, 9.105], [5.128, 5.672, 8.452], [0.33, 3.204, 10.734], [10.117, 7.826, 9.715], [6.64, 1.864, 7.433], [7.368, 5.939, 6.364], [2.122, 4.558, 12.222], [1.772, 0.717, 13.475], [10.049, 4.242, 12.974], [10.088, 10.402, 11.555], [9.496, 8.738, 6.691], [3.752, 9.564, 6.036], [1.523, 3.654, 6.992], [4.387, 1.393, 12.242], [0.616, 1.983, 9.705], [4.312, 4.073, 10.548], [0.493, 5.216, 5.296], [8.053, 2.587, 14.025], [6.892, 3.44, 7.156], [1.238, 2.208, 13.069], [9.544, 8.254, 8.252], [1.056, 6.641, 5.921], [9.678, 6.499, 10.419], [9.808, 8.946, 10.932], [0.628, 0.648, 10.59], [3.296, 7.754, 7.9], [2.926, 1.389, 6.775], [8.011, 1.134, 7.036], [0.494, 10.232, 12.957], [3.753, 4.277, 12.04], [10.473, 7.84, 5.739], [5.292, 7.533, 6.003], [9.605, 1.288, 7.008], [10.063, 10.273, 6.626], [5.314, 0.463, 9.684], [0.107, 3.94, 6.288], [7.954, 8.522, 6.149], [10.096, 2.412, 5.899], [6.284, 6.012, 12.346], [2.933, 3.652, 17.774], [7.687, 7.71, 18.941], [1.582, 4.048, 21.887], [8.301, 0.547, 23.269], [6.663, 1.929, 18.429], [4.3, 7.553, 21.694], [3.055, 0.55, 23.278], [5.716, 2.299, 22.168], [5.152, 7.748, 18.066], [3.861, 10.422, 16.109], [1.623, 2.222, 18.323], [9.552, 4.052, 21.683], [0.285, 2.381, 20.034], [9.551, 0.55, 21.687], [4.351, 2.303, 23.645], [5.413, 9.332, 20.104], [4.3, 0.553, 21.691], [0.468, 5.8, 22.169], [7.453, 4.912, 12.773], [7.895, 9.878, 16.148], [8.283, 2.497, 19.476], [9.55, 7.551, 21.684], [1.581, 7.551, 21.889], [5.33, 0.302, 17.886], [9.599, 2.302, 23.643], [7.159, 9.3, 23.692], [7.158, 5.795, 23.698], [6.722, 9.145, 17.73], [5.716, 9.3, 22.171], [7.374, 2.316, 16.614], [2.843, 0.716, 17.713], [1.908, 2.3, 23.704], [9.57, 7.562, 19.441], [9.503, 0.684, 19.539], [10.225, 7.317, 17.577], [1.909, 9.3, 23.703], [10.345, 9.332, 19.944], [3.053, 7.55, 23.28], [6.83, 0.549, 21.877], [4.301, 4.057, 21.693], [1.58, 0.55, 21.89], [2.854, 9.194, 19.58], [0.468, 2.299, 22.172], [5.417, 2.149, 20.045], [6.336, 5.902, 18.061], [5.729, 3.841, 18.194], [9.6, 9.296, 23.643], [8.304, 7.546, 23.27], [9.568, 4.076, 19.461], [7.157, 2.297, 23.692], [3.991, 0.352, 19.572], [4.031, 7.638, 19.708], [0.467, 9.299, 22.172], [7.33, 8.402, 14.767], [6.831, 4.05, 21.878], [3.093, 5.839, 19.426], [5.595, 5.804, 19.977], [5.038, 1.195, 15.169], [6.827, 7.547, 21.885], [3.053, 4.049, 23.279], [9.599, 5.797, 23.64], [8.304, 4.047, 23.268], [10.498, 5.812, 20.003], [7.152, 7.196, 16.487], [4.35, 5.8, 23.655], [7.763, 0.092, 18.792], [1.907, 5.8, 23.699], [4.098, 3.973, 19.47], [2.896, 8.542, 16.124], [8.298, 5.02, 18.057], [4.352, 9.302, 23.649], [5.713, 5.797, 22.176], [4.86, 5.693, 16.609], [0.098, 3.695, 17.741], [5.992, 1.307, 12.507], [8.948, 6.457, 16.32], [10.483, 6.912, 12.678], [0.263, 9.507, 16.205], [4.528, 7.512, 16.174], [1.891, 5.869, 17.249], [7.108, 1.024, 15.049], [5.316, 3.658, 15.289], [8.822, 4.821, 15.163], [5.517, 9.095, 15.779], [2.922, 2.203, 19.873], [3.22, 0.397, 12.782], [0.043, 0.907, 17.896], [8.88, 3.524, 16.642]]}, "structure_after_r2SCAN": {"cell_angstrom": [10.5, 10.5, 29.0], "elements": "Si Si O O Si O Si O Si Si O O O O O O Si O O Si O O Si O O O O O Si O O O O Si O O Si Si O O Si O Si Si O O Si Si O O O O O O Si O O O O O O O Si O O Si O Si Si O O Si O O O Hf Hf O Hf Hf O Hf Hf O O O O O O Hf O O O O O O O O O Hf Hf O O O Hf Hf O O O Hf O O O O Hf O Hf O O Hf Hf O Hf Hf Hf Hf O O O O O Hf O Hf O O O O O Hf O O O Hf O O O Mg Ba Ba Mg Ba Mg Ba O O O O O Mg", "tags": "1010111100011110001000011011000000011001111000111010100111000110000100011122122211121221221112212221211211121222212111221211212111222211212111221111111111111111", "positions_angstrom": [[0.671, 3.588, 12.173], [3.743, 7.962, 6.336], [8.98, 7.689, 14.691], [6.683, 7.696, 8.231], [8.398, 4.07, 13.649], [1.278, 7.889, 9.633], [7.016, 0.215, 11.987], [2.718, 5.635, 9.397], [7.82, 4.75, 7.389], [2.595, 2.684, 7.665], [5.491, 1.182, 6.502], [1.793, 0.653, 14.975], [4.612, 5.382, 12.67], [8.538, 0.688, 11.549], [6.252, 10.068, 10.665], [7.615, 5.301, 8.907], [2.109, 6.927, 8.645], [10.08, 1.79, 8.502], [6.183, 6.472, 10.734], [6.416, 6.373, 9.115], [4.412, 10.348, 8.464], [3.906, 3.559, 7.984], [4.159, 0.345, 6.928], [7.26, 9.932, 13.36], [6.233, 7.27, 13.274], [9.396, 4.462, 7.226], [3.857, 2.878, 12.766], [4.203, 1.201, 10.651], [6.806, 7.455, 6.619], [1.114, 6.364, 7.513], [6.284, 1.548, 8.999], [2.072, 2.208, 9.102], [2.573, 7.153, 5.484], [4.028, 4.717, 9.105], [5.128, 5.672, 8.452], [0.265, 3.272, 10.648], [10.113, 7.83, 9.718], [6.64, 1.864, 7.433], [7.368, 5.939, 6.364], [2.016, 4.596, 12.183], [1.583, 0.778, 13.411], [9.908, 4.316, 12.887], [9.982, 10.438, 11.507], [9.496, 8.738, 6.691], [3.752, 9.564, 6.036], [1.523, 3.654, 6.992], [4.271, 1.375, 12.266], [0.606, 2.011, 9.698], [4.264, 4.039, 10.534], [0.493, 5.216, 5.296], [7.99, 2.573, 13.973], [6.892, 3.44, 7.156], [1.073, 2.269, 12.991], [9.544, 8.254, 8.252], [1.056, 6.641, 5.921], [9.68, 6.515, 10.446], [9.752, 8.982, 10.875], [0.572, 0.694, 10.603], [3.296, 7.754, 7.9], [2.926, 1.389, 6.775], [8.011, 1.134, 7.036], [0.328, 10.266, 12.93], [3.636, 4.28, 11.994], [10.473, 7.84, 5.739], [5.292, 7.533, 6.003], [9.605, 1.288, 7.008], [10.063, 10.273, 6.626], [5.28, 0.486, 9.691], [0.107, 3.94, 6.288], [7.954, 8.522, 6.149], [10.096, 2.412, 5.899], [6.14, 6.02, 12.313], [2.548, 3.585, 17.588], [7.289, 7.666, 18.785], [1.092, 4.022, 21.72], [7.812, 0.521, 23.102], [6.24, 1.922, 18.296], [3.81, 7.527, 21.526], [2.565, 0.523, 23.111], [5.226, 2.273, 22.001], [4.747, 7.726, 17.879], [3.57, 10.42, 15.968], [1.202, 2.187, 18.157], [9.063, 4.025, 21.516], [-0.156, 2.352, 19.868], [9.062, 0.524, 21.52], [3.861, 2.276, 23.478], [4.963, 9.305, 19.916], [3.811, 0.527, 21.524], [-0.021, 5.773, 22.002], [7.272, 4.895, 12.731], [7.6, 9.846, 16.124], [7.852, 2.491, 19.318], [9.06, 7.524, 21.516], [1.091, 7.525, 21.721], [4.903, 0.299, 17.716], [9.109, 2.276, 23.476], [6.669, 9.274, 23.525], [6.668, 5.769, 23.53], [6.323, 9.132, 17.633], [5.226, 9.273, 22.004], [6.983, 2.292, 16.478], [2.411, 0.653, 17.566], [1.418, 2.274, 23.537], [9.169, 7.534, 19.304], [9.059, 0.674, 19.383], [9.91, 7.278, 17.484], [1.42, 9.274, 23.536], [9.905, 9.324, 19.767], [2.564, 7.523, 23.113], [6.341, 0.523, 21.71], [3.811, 4.031, 21.526], [1.091, 0.523, 21.723], [2.415, 9.144, 19.395], [-0.022, 2.273, 22.005], [4.958, 2.128, 19.868], [5.928, 5.882, 17.894], [5.317, 3.829, 18.032], [9.11, 9.27, 23.476], [7.815, 7.52, 23.102], [9.156, 4.05, 19.298], [6.668, 2.271, 23.525], [3.533, 0.316, 19.406], [3.603, 7.598, 19.525], [-0.023, 9.272, 22.004], [7.116, 8.39, 14.719], [6.341, 4.023, 21.711], [2.657, 5.806, 19.2], [5.137, 5.788, 19.804], [4.723, 1.158, 14.951], [6.338, 7.521, 21.718], [2.564, 4.023, 23.112], [9.11, 5.771, 23.473], [7.814, 4.021, 23.101], [10.052, 5.778, 19.866], [6.797, 7.117, 16.33], [3.861, 5.774, 23.488], [7.294, 0.093, 18.705], [1.418, 5.774, 23.532], [3.666, 3.945, 19.298], [2.595, 8.554, 15.816], [7.893, 4.985, 17.888], [3.863, 9.276, 23.482], [5.224, 5.771, 22.009], [4.444, 5.678, 16.424], [-0.275, 3.688, 17.593], [5.893, 1.309, 12.506], [8.622, 6.399, 16.272], [10.418, 7.026, 12.742], [0.04, 9.489, 16.173], [4.219, 7.505, 15.94], [1.539, 5.784, 17.001], [6.854, 0.986, 14.947], [5.043, 3.643, 15.195], [8.647, 4.819, 15.08], [5.242, 9.096, 15.639], [2.468, 2.18, 19.716], [3.024, 0.417, 12.717], [-0.428, 0.928, 17.718], [8.552, 3.428, 16.47]]}, "run_times": ["melt and quench of 2 cells with the learned potential PET-MAD, 64 runs (160 atoms): 2,010 to 4,848 s each on 4 vCPUs (AMD EPYC, Intel Xeon).", "r²SCAN relaxation, 128 runs (160 atoms): 110 to 1,041 s each on 16 vCPUs (AMD EPYC, Intel Xeon).", "HSE06 single point, 4 runs (160 atoms): 398 to 559 s each on 16 vCPUs (AMD EPYC)."]}